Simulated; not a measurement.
{"property": "core-level binding energies and their shifts (XPS)", "surface": "bare Ru(0001)", "species": "SiH3 (silyl radical), adsorbed whole. Its Si is bonded to 3 Ru of the surface; 3 of its H are each bonded to 1 Ru of the surface.", "structure_from": "r²SCAN+rVV10 in our DFT code relaxed it, after a search with a learned potential. It's the lowest structure found in which the adsorbate stays whole, but the search also met a lower product of a reaction. In that functional it lies at -3.75 eV from the clean slab and the free adsorbate.", "series": ["Core levels after adsorption of SiHx on bare Ru(0001), changing the number of H", "Core levels after adsorption of SiH3 on the close-packed faces of bare metals, changing the metal", "Core levels after adsorption of SiH3 on the metals, nitrides and oxides that meet in selective deposition, changing the surface", "Core levels after adsorption of SiH3 on Ru(0001), changing how the surface is ended"], "slab": "The slab was cut from the bulk crystal, with 4 atomic layers. The lowest 2 are held at the bulk's places. Here its cell has 64 Ru, Si and 3 H in all, on 1.01 nm², which makes 0.99 of the added species per nm².", "definition": "A binding energy is the energy that takes one electron out of that atom's core shell, with the other electrons relaxed and the nuclei held, as in the main line of an X-ray photoelectron spectrum (XPS). It counts from the Fermi level. For a shift from a gas, the clean face's work function is added. A shift is this line less the other, so that a positive one is a higher binding energy. Its initial-state part is the change in the depth of the shell's Kohn–Sham level without a hole, and its final-state part is the rest, which is negative where the hole is better screened. Satellites, multiplets and vibrations are left out.", "method": "Plane-wave PAW DFT in VASP 6.6.1, in r²SCAN, RPBE and PBEsol, all on that one structure, with a cutoff of 450 eV, real-space projectors, Gaussian smearing of 0.15 eV, a shifted 3×3 mesh, and the Coulomb kernel cut off across the vacuum. The PAW files are Ru, Si_GW and H. Each energy is the difference of two self-consistent total energies, with and without the hole (ΔSCF). The hole is spherical and has no spin, and the rest of the core is frozen. The runs have no spin. The electron goes to the Fermi level. Our own classical correction, for a charge and its mirror image with the calculated dipole, takes out the repulsion of the hole's periodic images. Charges are Bader's, from critic2, and count the hole's own. They're only a rough guide to a shift, since a hole makes its atom's basin swell, and the border between two atoms of one element moves easily. So a species' gain of Bader electrons overstates what the hole draws from the slab, most of all where its atom is bonded to the surface. A bond here is a distance within about 0.4 Å of the sum of two covalent radii. For H that is 0.3 Å, but one of the species' that bridges to the surface stays bonded until it's about a fifth further off than in the free molecule.", "scale": "The calculation gives only differences, so each functional is made to match one measured line of each element, which no shift depends on: Si 2p3/2 at 107.1 eV in SiH4 gas (our estimate from the 107.3 eV that Ozaki et al., 2016 give for Si 2p, which we take for the doublet's centre); Ru 3d5/2 at 280 eV from the Fermi level in ruthenium (as given by the X-Ray Data Booklet).", "known_errors": "Our lab check was on faces of metals, clean and with atoms or small molecules. r²SCAN missed 19 measured shifts of the substrate's own top atoms by 0.07 eV on average, or 20% of their mean size (RPBE by 0.06 eV and PBEsol by 0.06 eV), and by 0.1 at most, and had the right sign in 15 of the 15 of 0.2 eV or more. It missed 34 binding energies by 0.20 eV on average, or 0.05% (RPBE by 0.26 eV and PBEsol by 0.27 eV), and by 0.7 at most. In a change of those from one species or surface to another it missed by 0.29 eV, or 23% of the changes' mean size. That met our own marks. It had no case like this one, with such a species on this sort of substrate, so these values' errors may be larger. On the molecules by which we chose the PAW files, r²SCAN's shifts differed on average from those of all-electron PySCF, whose whole core relaxes, by 0.18 eV for Si (7%; 6 molecules; 0.11 eV in the final-state part alone) and 0.34 eV for Ru (5%; 3 molecules; 0.07 eV in the final-state part alone). In tests on Al, Cu or Ru, a line moved by 0.02 eV on average and 0.07 at most with the holes twice as far apart, at the same coverage (6 holes, in PBEsol); by 0.01 eV on average and 0.02 at most with a finer k-mesh (6 holes, in PBEsol); by 0.04 eV on average and 0.14 at most with a cutoff of 600 eV and exact projectors (6 holes, in r²SCAN). At the top of a tall species the holes' distance moved one by 0.11 eV. No thicker slab of a metal was tested. No shift of a surface species from a free molecule was checked against measurements, and such a one also has the error of the face's vacuum level. The lines are for this coverage, and include the field of the species in the other cells. In three PBEsol tests outside metals, a quarter of the coverage moved a line by 0.14 to 0.37 eV, or 14 to 27% of the species' change to the vacuum level. A line also depends on its structure: bonds 0.02 Å shorter moved one molecule's Hf 4f by 0.22 eV.", "substrate": {"about": "Its own lines are of a hole in a supercell of 96 atoms of the bulk crystal, at the slab's calculated lattice. The scales' crystals have lattices of their own, so even a pure metal's line can differ a little from the one that sets its scale.", "binding_energy_eV": {"Ru 3d5/2": {"r²SCAN": 279.99, "RPBE": 280.0, "PBEsol": 279.99}}, "clean_face's_work_function_eV": {"r²SCAN": 5.05, "RPBE": 4.87, "PBEsol": 5.17}, "work_function_with_the_species_in_r²SCAN_eV": 4.95}, "lines": [{"line": "Si 2p3/2", "atom": "Si1", "which_is": "Si in SiH3, bonded to 3 H, and to 3 Ru of the surface", "atoms_like_it_with_itself": 1, "bond_lengths_ang": {"H": [1.72, 1.73, 1.73], "surface Ru": [2.41, 2.42, 2.42]}, "height_over_the_clean_face's_outermost_heavy_atom_ang": 1.8, "binding_energy_eV": {"r²SCAN": 99.09, "RPBE": 99.17, "PBEsol": 99.27}, "shifts": [{"from": "free SiH4's Si bonded to 4 H", "eV": {"r²SCAN": -2.96, "RPBE": -3.06, "PBEsol": -2.66}, "initial-state_part_in_r²SCAN_eV": 1.3, "final-state_part_in_r²SCAN_eV": -4.26}], "in_r²SCAN": {"bader_charge_without_and_with_the_hole_e": [1.25, 0.26], "species'_gain_of_bader_electrons_with_the_hole": 1.32, "correction_for_the_hole's_images_already_included_eV": 0.0}}, {"line": "Ru 3d5/2", "atom": "Ru2", "which_is": "surface Ru bonded to H and 9 Ru, and to Si of the species", "atoms_like_it_with_itself": 3, "bond_lengths_ang": {"H": [1.72], "Ru": "2.62 to 2.83", "species Si": [2.41]}, "height_over_the_clean_face's_outermost_heavy_atom_ang": 0.1, "binding_energy_eV": {"r²SCAN": 279.71, "RPBE": 279.72, "PBEsol": 279.71}, "shifts": [{"from": "the substrate's own line", "eV": {"r²SCAN": -0.28, "RPBE": -0.27, "PBEsol": -0.28}, "initial-state_part_in_r²SCAN_eV": -0.34, "final-state_part_in_r²SCAN_eV": 0.06}], "in_r²SCAN": {"bader_charge_without_and_with_the_hole_e": [-0.14, -0.41], "correction_for_the_hole's_images_already_included_eV": 0.0}}], "agreement_of_the_functionals": {"shifts_whose_sign_they_agree_on": 2, "shifts_whose_sign_they_disagree_on": 0, "their_mean_span": "0.21 eV, or 13% of the shifts' mean size"}, "clean_face's_top_atoms'_binding_energies_in_r²SCAN_eV": ["Ru bonded to 9 Ru, 0.0 Å deep: 279.65", "Ru bonded to 12 Ru, 2.0 Å deep: 280.16"], "structure": {"about": "In Å, with z along the outward normal. The atoms with lines are numbered, and the rest of the species and the slab's nearest atoms follow.", "cell_ang": [[10.788, 0.0, 0.0], [-5.394, 9.343, 0.0], [0.0, 0.0, 19.0]], "atoms": ["Si1 0.00 0.00 0.00", "Ru2 -1.41 -0.82 -1.78", "H -1.49 -0.87 -0.06", "H 0.00 1.73 -0.06", "H 1.49 -0.86 -0.07", "Ru 0.01 1.63 -1.78", "Ru 1.41 -0.81 -1.79", "Ru -2.69 0.00 -3.91", "Ru -1.34 -2.34 -3.91", "Ru -4.05 -0.78 -1.86", "Ru -2.70 -3.13 -1.86", "Ru 0.01 0.00 -3.93", "Ru -2.72 1.57 -1.87", "Ru 0.00 -3.15 -1.87", "Ru -1.35 3.90 -1.86", "Ru 1.36 3.90 -1.86", "Ru 2.71 -3.13 -1.86", "Ru 4.06 -0.78 -1.86", "Ru 2.73 1.58 -1.87"]}, "run_times": ["the ground state of a slab in VASP, in PBEsol and then RPBE and then r²SCAN (68 atoms): 1,152 s on 16 vCPUs (AMD EPYC).", "a core hole of a slab in VASP, in PBEsol and then RPBE and then r²SCAN, 2 runs (68 atoms): 1,111 to 1,185 s each on 16 vCPUs (AMD EPYC, Intel Xeon)."]}